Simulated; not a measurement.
{"formula": "AgMnCrS4", "space_group": "Imma", "property": "magnetic moments under pressure", "method": {"name": "r²SCAN, from cells of slightly less and more volume with the shape and atoms relaxed, at 0 K", "program": "dft", "known_error": "In our tests of r²SCAN on three strongly magnetic metals, the net moment's fall with pressure was within 12% of the measured one in two of them, but three times too small in YFe₂, and in 29 crystals whose d ln m/d ln V was 1 or more, another meta-GGA found no magnetic order in half, and typically differed by a factor of two in the rest."}, "notes": ["The remaining notes are on the crystal's structure and ground state.", "Without a U, r²SCAN can turn an insulating sulfide or selenide with moments into a metal, as r²SCAN did GaV₄S₈ in our tests, though most such metals had no gap in HSE06 either.", "r²SCAN can give a metal moments that are too large, or that the real one lacks, and can choose the wrong order."], "structure": {"cell": {"a": 7.204, "b": 7.177, "c": 10.096}, "sites": [["Ag", "4e", 0, 0.25, 0.6218], ["Mn", "4c", 0.25, 0.25, 0.25], ["Cr", "4a", 0, 0, 0], ["S", "8h", 0, 0.0302, 0.2381], ["S", "8i", 0.2209, 0.25, 0.0156]], "relaxed_in": "r²SCAN", "starting_structure": "a guess, made by putting other elements into another crystal's structure, and relaxing or resizing it with learned potentials"}, "values": {"log_moment_slope_with_log_volume": 0.8, "hydrostatic_bulk_modulus_GPa": 83.8}, "ground_state": {"method": "r²SCAN", "program": "dft", "energy_above_hull_meV_per_atom": 0, "magnetic_order": "ferromagnetic"}, "notes_on_the_results": {"notes": ["With 2% less and more volume (steps of 0.02 in ln V), and the shape and atoms relaxed, in the same magnetic order, the pressure changes by +1.76 and −1.59 GPa, which is a bulk modulus of 83.8 GPa. Each 1% of volume changes a by 0.37%, b by 0.31% and c by 0.32%.", "The integral of the spin density's size, which is 1.06 μB per atom, changes by −1.58% when squeezed and by +1.62% when stretched, so d ln m/d ln V is 0.80. The net moment doesn't change."]}, "run_times": {"this_property": ["r²SCAN relaxation in a fixed cell, 8 runs (14 atoms, 7×7×7 k-mesh, spin-polarised): from 23 s (2 steps) to 46 s (4 steps) on 16 vCPUs (AMD EPYC), summing to 4.2 min."]}}